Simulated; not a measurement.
{"formula": "Sr3Au2Sn7", "space_group": "P2/m", "property": "optical response and colour of a metal", "method": {"name": "r²SCAN", "program": "dft", "known_error": "In our tests on 21 metals, its reflectance near 633 nm missed the measured one by 4 percentage points in the median, but by 19 to 28 in copper, TiN and AuAl₂, and in an earlier test by 38 in VN."}, "notes": ["The spectrum is that of independent particles, without local fields or spin–orbit coupling. The free electrons' damping isn't calculated, but taken as 0.1 eV. The transitions between bands are smeared by 0.1 eV, and their lifetimes, which would smooth peaks and dips, are left out.", "A reflectance is a flat surface's at normal incidence, and the colour is that of its mirror reflection in daylight. They and ε are means over polarisations. The film is free-standing and has that mean ε, and the sunlight is AM1.5G. The sphere is far smaller than the wavelength, and a value for a range is a mean over photon energy. The dip is the lowest clear local minimum from 390 to 750 nm, and its place is only rough.", "The lowest plasmon is taken as the first energy at which ε₁ rises through zero with an ε₂ under 2, or under 5 if that zero is sharp. The strongest peak of energy loss can lie far higher. Over 8 eV ε₁ often grazes zero, so the plasmon can be many eV wide, and another zero could have counted. Its energy hasn't been tested against measurement.", "The remaining notes are on the crystal's structure and ground state.", "r²SCAN puts grey tin, the reference for Sn, about 0.1 eV per atom too far below white tin, the metal (against the real difference in Mehl et al., arXiv:2010.07168). So a metal's formation energy can be about 0.1 eV too high for each Sn atom, as our fit to measured intermetallics also finds, with a wide scatter. That changes its energy above the hull only where elemental Sn is a competing phase."], "values": {"unscreened_plasma_energy_of_free_electrons_eV": 3.52, "least_unscreened_plasma_energy_over_polarisations_eV": 2.15, "polarisation_of_plasmon_and_onset": "in the direction in which the crystal conducts best", "lowest_plasmon_eV": 12.02, "interband_onset_eV": null, "reflectance_percent": {"450 nm": 54, "550 nm": 59, "633 nm": 63, "650 nm": 64}, "permittivity_at_633_nm": {"ε1": -7.9, "ε2": 18}, "dip_in_reflectance": {"wavelength_nm": 400, "reflectance_percent": 53}, "interband_ε2": {"0.5 eV": 82, "0.75 eV": 64, "1 eV": 52, "1.25 eV": 36, "1.5 eV": 26, "2 eV": 18, "3 eV": 13, "5 eV": 4.6}, "plasmonic_quality_−ε1/ε2_at_633_nm": 0.42, "colour_CIELAB": {"L*": 82, "a*": 1, "b*": 5, "C*": 5}, "sunlight_absorbed_by_an_opaque_piece_percent": 35, "daylight_through_a_10_nm_film_percent": 26, "width_of_hyperbolic_range_eV": 0.0, "absorption_of_a_small_sphere_in_water_um2_per_um3": {"400 to 700 nm": 18, "700 to 1350 nm": 4.0}, "mean_interband_ε2_from_800_to_2500_nm": 50}, "structure": {"cell": {"a": 4.787, "b": 4.789, "c": 14.918, "beta": 99.21}, "sites": [["Sr", "1a", 0, 0, 0], ["Sr", "2n", 0.3196, 0.5, 0.6394], ["Au", "2m", 0.1341, 0, 0.2667], ["Sn", "1e", 0.5, 0.5, 0], ["Sn", "2m", 0.2241, 0, 0.4478], ["Sn", "2m", 0.4158, 0, 0.8322], ["Sn", "2n", 0.0834, 0.5, 0.167]], "relaxed_in": "r²SCAN", "starting_structure": "a calculated one from the Alexandria database"}, "ground_state": {"method": "r²SCAN", "program": "dft", "energy_above_hull_meV_per_atom": 59, "magnetic_order": "none"}, "notes_on_the_results": {"notes": ["The free electrons' plasma energy is 3.52 eV (4.1 along a, 4.0 along b and 2.2 perpendicular to the ab plane). The plasmon is given for light polarised in the direction in which the crystal conducts best. With the transitions between bands, the lowest plasmon lies at 12.02 eV, where that polarisation's ε₁ rises through zero and ε₂, with the free electrons' part, is 0.47.", "For light polarised in the direction in which the crystal conducts best, the ε₂ of the transitions between bands is already over 1 at 0.3 eV, the lowest energy that is looked at, so no onset is given. A clear window, in which it stays under 1 just above the plasmon, is looked for only where the plasmon lies under 5 eV.", "At 633 nm, depending on the polarisation, the reflectance runs from 59 to 68%, a contrast of 9 points.", "The absorption of a small sphere of it in water has no strong, clear peak between 0.5 and 5 eV, but rises to 113 μm² per μm³ by 5 eV. The sphere's plasmon needs ε₁ near −3.5 and a small ε₂.", "From 0.33 eV to 1.35 eV, ε₁ is negative for one polarisation and positive for another. But to count as hyperbolic it has to be larger in size than ε₂ in both, and no such range is 0.05 eV wide. Within that stretch it comes nearest at 0.83 eV, where ε is −28 + 64i along b and 22 + 50i perpendicular to the ab plane.", "The remaining notes are on the crystal's structure and ground state.", "The crystal's structure is within 0.1 Å of space group Cmmm."]}, "run_times": {"this_property": ["r²SCAN single point with independent-particle optics (12 atoms, 196 k-points, 191 bands, k·p interpolation between the k-points): 1.7 min on 16 vCPUs (AMD EPYC)."]}}